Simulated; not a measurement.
{"formula": "Mn3Sn", "space_group": "Cmcm", "property": "sound speeds, the Debye temperature, and rough estimates of the thermal conductivity", "method": {"name": "Christoffel's equation for sound, starting from the crystal as relaxed in r²SCAN+D3", "program": "dft", "run_in": "r²SCAN+D3", "by_quantity": ["Debye temperature, longitudinal speed of sound, transverse speed of sound: r²SCAN+D3, from the elastic constants"], "in_general": "The elastic constants, from strained cells in the ground state's own method, give the speeds and the Debye temperature. Cahill's model gives the conductivity of a glass, and Slack's formula a rough one for the crystal, with no scattering calculated and the anharmonicity guessed from Poisson's ratio. In our test on 51 measured crystals, with r²SCAN's elastic constants, Slack's was typically off by a factor of 2.6, either way. The ground state's own program gives the stresses. Our own scripts fit the elastic constants to them, and apply the published formulas.", "caveats": ["Real crystals have a little extra Mn on the Sn sites. This is the ideal Mn₃Sn."]}, "structure": {"cell": {"a": 5.704, "b": 9.835, "c": 4.638}, "sites": [["Mn", "4c", 0, 0.1491, 0.25], ["Mn", "8g", 0.2484, 0.9129, 0.25], ["Sn", "4c", 0, 0.6687, 0.25]], "relaxed_in": "r²SCAN+D3", "starting_structure": "a measured one from the Crystallography Open Database"}, "values": {"longitudinal_sound_speed_of_a_polycrystal_in_km/s": 4.24, "shear_sound_speed_of_a_polycrystal_in_km/s": 2.44, "Debye_mean_of_the_sound_speeds_in_km/s": 2.7, "highest_sound_speed_in_any_direction_in_km/s": 4.61, "lowest_sound_speed_in_any_direction_in_km/s": 2.25, "acoustic_impedance_of_a_polycrystal_in_MRayl": 30.7, "Debye_temperature_from_the_elastic_constants_in_K": 318, "least_lattice_thermal_conductivity_at_300_K_by_Cahill's_model_in_W/(m_K)": 0.74, "lattice_thermal_conductivity_at_300_K_by_Slack's_formula_in_W/(m_K)": null}, "notes_on_the_results": {"notes": ["Sound, from the elastic constants by the DFT code's r²SCAN+D3: in a polycrystal 4.24 km/s lengthwise and 2.44 in shear, from a bulk modulus of 72.8 GPa, a shear modulus of 43.0 GPa and a density of 7.24 g/cm³. Its acoustic impedance is 30.7 MRayl.", "The three waves' speeds in km/s are 4.14, 2.46 and 2.39 along a; 4.25, 2.46 and 2.25 along b; 4.61, 2.39 and 2.25 along c. Over all directions they range from 2.25 to 4.61.", "Debye temperature: 318 K, from a mean speed of 2.70 km/s, which is over the single crystal's directions and weights the slowest waves most.", "Cahill's model gives 0.74 W/(m K) at 300 K for the conductivity that its lattice would have as a glass, which is roughly the least that it could have.", "In r²SCAN+D3 it is a metal, whose electrons carry and scatter heat, so Slack's estimate is left out."]}, "run_times": {"this_calculation": ["r²SCAN+D3 relaxation in a fixed cell for the elastic constants, 7 runs (16 atoms, 858 k-points, spin-polarised): from 3.6 min (3 steps) to 14 min (4 steps) on 16 vCPUs, summing to 71 min."]}}